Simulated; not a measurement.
{"formula": "ZnInGaTe2Se2", "space_group": "C2", "property": "second-order optical susceptibility", "method": {"name": "r²SCAN perturbation theory to third order, for the electrons at low frequency with the ions held, on the structure from r²SCAN+rVV10", "program": "The DFT code, with our own scripts for the figures over directions", "known_error": "In our tests on CdTe, ZnGeP₂, GaAs and ZnO, whose gaps in r²SCAN are under 1.5 eV, the largest entries were 1.2, 1.2, 1.35 and 3.2 times those measured with infrared light (ZnO's by Zu et al., arXiv:2304.14532), and a smaller entry was far rougher."}, "notes": ["The response has local fields but no excitons, and keeps r²SCAN's own gap, which is about 1.3 eV on its k-mesh, though a mesh can miss the band edges.", "d is half of χ⁽²⁾, in Voigt's notation with x along a, y along b and z normal to both. Symmetry, and Kleinman's at low frequency, gives the entries that aren't listed, and all change sign in the inverted crystal.", "A powder's d is Kurtz and Perry's root mean square over orientations, which ignores phase matching. The largest d is a size, without its sign.", "The values leave out spin–orbit coupling.", "The remaining notes are on the crystal's structure and ground state.", "The gap in r²SCAN+rVV10 is typically 20 to 30% too narrow, by our tests.", "With spin–orbit coupling a gap in r²SCAN+rVV10 is usually too narrow, so it needn't be nearer the real one than the gap without."], "structure": {"cell": {"a": 8.259, "b": 11.351, "c": 5.954, "beta": 133.82}, "sites": [["Zn", "2a", 0, 0, 0], ["In", "2a", 0, 0.503, 0], ["Ga", "2b", 0, 0.7655, 0.5], ["Te", "4c", 0.2184, 0.1463, 0.4764], ["Se", "4c", 0.2372, 0.8701, 0.9943]], "relaxed_in": "r²SCAN+rVV10", "starting_structure": "a calculated one from the Open Quantum Materials Database"}, "values": {"powder_d_pm_per_V": 52.6, "largest_d_with_pump_and_harmonic_polarised_alike_pm_per_V": 85.7, "light_polarised_for_that_d": "at θ = 89° from z and φ = 36° from x", "d_pm_per_V": {"d16": -72.7, "d23": 47.0, "d22": -8.24, "d14": -2.74}, "refractive_indices_for_light_polarised": {"along b": 2.763, "at θ = 23° from z and φ = 180° from x": 2.795, "at θ = 67° from z and φ = 0° from x": 2.818}, "miller_ratio_pm_per_V": 0.167}, "ground_state": {"method": "r²SCAN+rVV10", "program": "dft", "energy_above_hull_meV_per_atom": 28, "magnetic_order": "none"}, "notes_on_the_results": {"notes": ["Miller's ratio is the powder's d over the cube of the mean linear susceptibility. The run bounds its own numerical error at 0.10 pm/V in an entry of d."]}, "run_times": {"this_property": ["r²SCAN DFPT Raman tensors and χ⁽²⁾ with their ground state (7 atoms, 4×4×4 k-mesh, 9×9×9 k-mesh for the density and further k-points of its own for the field's response): 6.6 min on 16 vCPUs (AMD EPYC)."]}}